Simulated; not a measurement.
{"formula": "Mo2Mn3Ni", "space_group": "P6_3/mmc", "property": "orbital make-up of the electronic states", "method": {"name": "r²SCAN, with Löwdin's projections of the states", "program": "our DFT code", "known_error": "In our tests on 61 crystals, our DFT code and VASP agreed within 0.05 eV on a centre and 1 point on a share nine times in ten, but another choice of orbitals often changes a share by 10 to 60% of itself, and typically moves a centre by 0.1 eV, or by 0.3 for an early metal's d and 0.7 for a metal's p."}, "notes": ["Our DFT code projects the states on free atoms' orbitals, made orthogonal by Löwdin's method, and our own script averages over energy, so counts and shares are approximate.", "A shell's centre is the mean energy of the middle 80% of its filled states, over all its element's atoms, and its marks are the means around their 10% and 90% points. Its count includes its share of the bonds, so a formally empty shell has one too.", "Energies are from the Fermi level, and states are counted down to −12 eV, or −17 for Mo 4d. A shell may have gaps between its marks, so its centre is a mean and needn't be a level. Weight in a distant band can pull a mark far out, and the centre too.", "Densities of states are of both spins, and are converged to about 5%, except beside narrow peaks and in dips. Those at the Fermi level are averaged over about 0.1 eV, so beside a steep edge they take in its tail.", "The rest of the states lies in shells that aren't named, such as most elements' outer s, or in no orbital, as between the atoms. Most metals' empty p shells aren't projected on, so their neighbours' counts and shares take in part of that weight.", "The remaining notes are on the crystal's structure and ground state.", "A non-collinear magnetic order, of which none was calculated, may be lower.", "r²SCAN can give a metal moments that are too large, or that the real one lacks, and can choose the wrong order."], "caution": "The crystal's structure or ground state is in some doubt; see the notes after the results.", "structure": {"cell": {"a": 4.852, "c": 7.817}, "sites": [["Mo", "4f", "1/3", "2/3", 0.0653], ["Mn", "6h", 0.8297, 0.6594, 0.25], ["Ni", "2a", 0, 0, 0]], "relaxed_in": "r²SCAN", "starting_structure": "a calculated one from the Alexandria database"}, "values": {"filled_shells": {"Mo 4d": {"electrons_per_atom": 5.4, "centre_eV": -2.3, "lower_mark_eV": -4.7, "upper_mark_eV": -0.5}, "Mn 3d": {"electrons_per_atom": 5.7, "centre_eV": -3.01, "lower_mark_eV": -4.7, "upper_mark_eV": -0.9}, "Ni 3d": {"electrons_per_atom": 8.8, "centre_eV": -2.44, "lower_mark_eV": -4.1, "upper_mark_eV": -0.9}}, "states_at_the_fermi_level_per_eV_per_atom": 0.71, "mean_states_per_eV_per_atom_in_ranges_from_the_fermi_level": {"−1.5 to 0 eV": 1.1, "−0.3 to 0 eV": 0.62, "0 to 0.3 eV": 0.87, "0 to 1.5 eV": 0.96}, "shares_at_the_fermi_level_percent": {"Mo 4d": 40, "Mn 3d": 36, "Ni 3d": 13, "the rest": 10}, "states_at_the_fermi_level_per_eV_per_atom_of_its_element": {"Mo 4d": 0.85, "Mn 3d": 0.51, "Ni 3d": 0.56}}, "ground_state": {"method": "r²SCAN", "program": "our DFT code", "energy_above_hull_meV_per_atom": 153, "magnetic_order": "antiferromagnetic"}, "notes_on_the_results": {"notes": ["Within 1.5 eV of the Fermi level the density of states, per eV and atom and averaged over about 0.1 eV, is highest (1.58) at −0.90 eV. Within 1.5 eV of the Fermi level it is lowest (0.60) at −0.15 eV.", "The remaining notes are on the crystal's structure and ground state.", "In its magnetic order, a distortion strains the crystal by up to 0.8% and shifts atoms by up to 0.09 Å, which is averaged out in the structure that is given."]}, "run_times": {"this_property": ["Our DFT code, r²SCAN single point with density of states (24 atoms, 200 k-points, 1,008-point k-mesh for the density of states, spin-polarised): 4.5 min on 16 vCPUs (AMD EPYC)."]}}